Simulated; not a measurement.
{"formula": "Mg2IrSn", "space_group": "P6_3/mmc", "property": "barrier to an atom's migration", "of": {"atom": "Mg", "mechanism": "interstitial", "path": "the easiest"}, "method": {"name": "r²SCAN in a supercell, on paths from nudged elastic bands in the learned potential PET-MAD", "program": "The DFT code, with UPET 0.3.1 and ASE 3.30 for the paths", "known_error": ""}, "notes": ["The barrier is the least energy, above the lowest form of one isolated interstitial, at which the hops that were found join into an endless path. The energy to make the interstitial, its binding to other defects, and zero-point motion are left out.", "The supercell has 72 atoms and repeats every 11.7 Å, with the crystal's lattice held. The interstitial is neutral, since the crystal is a metal.", "The potential's own figures, the hops' lengths and the size corrections come from structures that the learned potential PET-MAD relaxed and DFT didn't. The potential was trained on r²SCAN.", "Each energy has its own size correction, for the strain between the defect and its periodic copies, which the potential finds in a cell of 288 atoms.", "The search follows a limited number of forms and hops, and can miss a lower path.", "Fixed settings of the search for hops, unless a run says otherwise: BFGS relaxes the defect's forms to 0.015 eV/Å or for 150 steps, whichever comes first. Each hop is first relaxed halfway along, in up to 5 of the roomiest ways past the atoms in between. Only hops that may bear on a barrier, and a few more, get a band, by one of those ways. Another way gets one only if its middle lies below that band's top, so a lower way can be missed. A band starts with 5 to 9 images between its ends, and has springs of 1 eV/Å² and the improved tangent. FIRE moves it to 0.3 eV/Å or for 25 steps, and then, with its top image climbing and looser limits for the others, to 0.04 eV/Å or for 80 steps. A band that passes a resting place is split there. A top image that hasn't settled is then moved on its own, by BFGS. A hop is given up if its ends relax to other places, if over 0.12 eV/Å is left on its top image, or if an atom jumps over 2.2 Å between images. In a larger cell BFGS relaxes each form and saddle to 0.01 eV/Å or for 110 steps, with a saddle kept from moving along its unstable mode, or along its band if none is found. It counts as lost there if its fastest atom's distance to one of its 4 nearest neighbours changes by over 0.3 Å. Any band still running 120 minutes into the search is stopped, and so is any relaxation at 180 minutes.", "Fixed settings of the denser bands in PET-MAD: up to 12 hops that still have no saddle, and may decide the easiest path or the barrier that was asked for, get such bands from two starts, and keep the lower. Those have 7 to 35 images between their ends, whatever number the run has set, and springs of 5 eV/Å². FIRE moves them whole for up to 250 steps, and only then do their top images climb, by BFGS. They are given up 220 minutes into the search, and in this potential the search's other two limits on time are 180 minutes longer than usual.", "Fixed settings of DFT's correction of a hop: it takes up to 10 quasi-Newton steps, which start from the potential's force constants and move no atom over 0.2 Å. They end once the next is predicted to change the energy by under 0.02 eV, or 0.06 after the last that is allowed, and that change is added. A saddle whose first forces reach 0.15 eV/Å (rms) is also tested by a step off it, if any step is left.", "The values leave out spin–orbit coupling."], "values": {"barrier_eV": 0.65, "path_crosses_the_crystal": "in the ab plane", "hops_calculated_in_DFT": [{"between": "two like interstitial sites", "atoms_move_by_Å": [2.85, 2.85], "saddle_above_the_lowest_form_eV": 0.65}, {"between": "two like interstitial sites", "atoms_move_by_Å": [2.63, 2.62], "saddle_above_the_lowest_form_eV": 0.65}, {"between": "two like interstitial sites", "atoms_move_by_Å": [2.85, 2.62], "saddle_above_the_lowest_form_eV": 0.65}], "neighbours_of_the_atom_that_moves_farthest": {"at_the_limiting_saddle": "3 Mg at 2.59 to 2.91 Å, 2 Sn at 2.70 to 2.92 Å and 3 Ir at 2.76 to 2.85 Å", "nearest_other_atom_there": "Mg at 3.15 Å"}, "size_correction_in_the_barrier_eV": 0.04, "by_the_learned_potential_alone": {"barrier_eV": 0.69, "energies_along_the_limiting_hop_without_size_correction_eV": [0.03, 0.1, 0.42, 0.65, 0.41, 0.12, 0.03], "limiting_hop_bows_by_Å": 0.5}}, "structure": {"cell": {"a": 4.533, "c": 8.618}, "sites": [["Mg", "4f", "1/3", "2/3", 0.576], ["Ir", "2c", "1/3", "2/3", 0.25], ["Sn", "2b", 0, 0, 0.25]], "relaxed_in": "r²SCAN", "starting_structure": "a calculated one from the Open Quantum Materials Database"}, "ground_state": {"method": "r²SCAN", "program": "dft", "energy_above_hull_meV_per_atom": 0, "magnetic_order": "none"}, "notes_on_the_results": {"notes": ["As the potential relaxes it, without DFT, the interstitial is at (0.00, 0.00, 0.05), with 2 Sn at 2.68 to 2.93 Å, 6 Mg at 2.79 to 2.92 Å and 3 Ir at 2.99 Å.", "On the potential's interstitial and saddle, r²SCAN found forces of 0.08 eV/Å (rms). Relaxing them in r²SCAN moved atoms by up to 0.13 Å. That took 1 step for the interstitial and 1 step for the saddle.", "Of 10 candidate hops, the potential has a finished band for 8. The search dropped 2 of the 10 beforehand, for lying over about 5 eV halfway or for sliding to another resting place. With no correction for the cell's size, it has the limiting hop's top at 0.65 eV. The lowest hops that this calculation left to the potential are one of 0.95 Å along c, with its top at 0.09 eV; one in which 2 atoms move together, by 4.12 and 2.62 Å, at 2.14 eV; one of 5.26 Å along c, at 2.15 eV by a path that bows 2.6 Å.", "Joining hops into one network in all three directions takes 2.02 eV, by a calculation that rests partly on structures which only the potential relaxed.", "In the supercell the potential has 0.65 eV for the saddle that limits its own easiest path, and on the same structures, with no atom moved, a second potential, PET-OMat, has 0.55 eV."]}, "run_times": {"this_property": ["The learned potential PET-MAD, relaxations and nudged elastic bands for an interstitial's hops, then single points of the smaller cell in PET-OMat (73 atoms, at least 8 paths, minima and saddles relaxed again with 289 atoms): 21 min on 16 vCPUs (AMD EPYC).", "The learned potential PET-MAD, finite-difference Hessian to precondition DFT's steps, 4 runs (73 atoms): 46 to 69 s each on 4 vCPUs (AMD EPYC), summing to 3.9 min.", "r²SCAN single point, 8 runs (73 atoms, 50 k-points): 52 s to 5.0 min each on 16 vCPUs, summing to 22 min.", "Together these used 12 vCPU-hours."]}}